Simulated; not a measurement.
{"material": "amorphous Si₃₈Al₃₇Ca₂₅ oxide", "family": "silicate glasses and oxynitrides", "design": {"base": "Al", "second": "Si", "second_percent": 38, "third": "Ca", "third_percent": 25, "fourth": null, "fourth_percent": 0, "nitrogen": 0}, "nominal_atomic_percent": {"Al": 14.42, "Ca": 9.75, "O": 61.01, "Si": 14.81}, "method": "One cell of this glass, which learned potentials quenched from the melt and DFT then relaxed. One cell's values scatter about the glass's. Springs kept the hot anions from pairing. So fast a quench leaves more disorder than a real glass has, and the composition may really crystallise or unmix. VASP then calculated the cells in r²SCAN+rVV10 at one k-point, without spin. A learned potential proposes how the ions follow a strain or a field, and directions in which it slides are pinned. That can leave one cell's modulus a fifth too high. The moduli are Voigt's averages, an upper bound. Neighbours are counted within 1.32 times the cation's usual distance to its three nearest anions, and their means are over the cations. The mean bond length averages each kind of bond's median. The formation energy is from the elements' crystals and molecules, with no correction. The electrons' responses are plain r²SCAN's. The spectrum is of independent electrons on a finer mesh, with the empty bands raised by HSE06's shift. Tauc's line is fitted where α is 30,000 to 200,000 per cm, and no gap is given where it ends well below the cells' lowest transitions. The index is at 633 nm, from ε∞ in a finite field, with that spectrum's dispersion.", "check_against_measurements": {"summary": "Against measurements on dense films and bulk glasses of oxides and oxynitrides, this method's mean error, and its root-mean-square error in a change, were: density 1% low and 5% (45 cases); Young's modulus 18% low and 21% (29 cases); index 1% high and 3% (34 cases); dielectric constant κ 3% low and 37% (76 cases); Tauc gap 13% low and 23% (31 cases, and 1 with no value). Over amorphous materials of all sorts, they were 1% high and 2% for 50 bond lengths, and 1% high and 13% for 53 coordination numbers. No formation energy or thermal conductivity was compared.", "properties": {"density": {"bar": "met", "least_change_taken_as_resolved": "12%"}, "Young's modulus": {"bar": "missed, with an error in a change of 21% (23% among films), against a bar of 11% and 64% for predicting no change", "least_change_taken_as_resolved": "26%"}, "refractive index": {"bar": "missed, with an error in a change of 4.1% among films, against a bar of 3.5% and 19% for predicting no change", "least_change_taken_as_resolved": "7%"}, "dielectric constant κ": {"bar": "missed, with an error in a change of 37% (45% among films), against a bar of 15% and 90% for predicting no change", "least_change_taken_as_resolved": "45%"}, "Tauc gap": {"bar": "missed, with an error in a change of 23%, against a bar of 9% and 39% for predicting no change", "least_change_taken_as_resolved": "26%"}, "mean bond length": {"bar": "missed, with an error in a change of 2.7% among films, against a bar of 2% and 22% for predicting no change", "least_change_taken_as_resolved": "4%"}, "mean coordination number": {"bar": "missed, with an error in a change of 13% (15% among films), against a bar of 10% and 69% for predicting no change", "least_change_taken_as_resolved": "17%"}}}, "atoms_in_the_cell": {"Al": 14, "Ca": 10, "O": 61, "Si": 15}, "density_g_per_cm3": 2.799, "youngs_modulus_gpa": 92.535, "mean_coordination": 4.718, "mean_bond_length_angstrom": 1.95, "formation_energy_ev_per_atom": -3.178, "static_dielectric_constant": 7.417, "refractive_index": 1.618, "tauc_gap_ev": 6.247, "bulk_modulus_gpa": 63.648, "shear_modulus_gpa": 36.788, "electronic_dielectric_constant": 2.58, "hse06_gap_between_levels_at_gamma_ev": 5.079, "failures": [], "structure_from_the_learned_potential": {"cubic_cell_side_angstrom": 10.939, "positions_angstrom": {"Al": [[1.283, 4.394, 10.156], [6.689, 10.274, 10.824], [9.028, 5.281, 9.836], [3.439, 4.692, 5.451], [7.825, 10.602, 5.657], [0.463, 6.046, 4.631], [10.496, 6.961, 0.271], [1.771, 1.521, 9.664], [6.291, 1.85, 1.335], [4.177, 8.235, 6.675], [4.0, 6.03, 8.48], [5.575, 3.873, 7.613], [10.439, 9.091, 6.61], [3.86, 6.984, 3.746]], "Ca": [[6.996, 5.481, 4.69], [10.487, 10.455, 0.821], [4.927, 0.819, 4.31], [10.668, 0.925, 6.937], [0.336, 3.944, 6.98], [2.296, 9.528, 4.434], [3.538, 5.907, 0.683], [7.103, 7.121, 1.399], [2.844, 0.687, 1.679], [1.412, 7.401, 8.95]], "O": [[0.382, 5.21, 3.125], [2.732, 9.405, 9.097], [2.63, 5.317, 9.514], [3.466, 1.552, 10.193], [5.575, 5.038, 9.016], [7.754, 4.163, 10.162], [4.895, 1.586, 2.278], [4.198, 4.794, 7.04], [5.822, 5.573, 0.659], [5.383, 3.206, 10.9], [1.796, 0.678, 8.097], [7.945, 6.951, 6.391], [10.837, 5.518, 10.122], [9.547, 10.229, 5.614], [7.059, 10.424, 4.055], [4.137, 7.315, 9.889], [9.124, 9.489, 2.712], [9.068, 1.108, 3.255], [5.505, 9.616, 9.589], [9.206, 5.309, 8.104], [5.604, 7.47, 7.416], [10.029, 5.468, 5.659], [1.452, 7.25, 0.566], [1.214, 9.568, 6.695], [6.065, 0.989, 10.61], [4.527, 5.476, 4.274], [7.471, 2.963, 2.024], [10.645, 7.822, 4.516], [5.3, 2.333, 8.349], [1.485, 4.161, 0.947], [4.636, 7.436, 2.228], [7.451, 0.328, 1.494], [7.307, 1.331, 5.857], [9.86, 9.933, 8.136], [2.578, 0.715, 4.198], [8.379, 3.386, 4.41], [6.878, 3.882, 6.418], [8.031, 8.022, 8.709], [8.797, 6.513, 0.139], [6.181, 9.148, 1.199], [0.903, 2.291, 5.629], [10.46, 7.464, 7.278], [2.144, 7.256, 3.199], [3.434, 2.981, 5.054], [1.002, 3.029, 9.126], [1.039, 0.817, 0.113], [3.742, 9.987, 6.79], [3.683, 9.354, 0.554], [8.237, 7.053, 3.398], [3.044, 7.191, 7.491], [8.386, 10.0, 10.377], [7.054, 9.486, 6.706], [4.035, 8.119, 4.985], [9.334, 2.685, 6.863], [10.415, 8.424, 10.153], [1.263, 9.548, 2.202], [10.533, 7.553, 2.019], [1.8, 5.348, 5.524], [10.095, 3.211, 2.159], [4.162, 9.958, 2.994], [1.616, 2.782, 3.083]], "Si": [[4.974, 1.955, 9.859], [0.658, 3.856, 2.33], [2.089, 2.201, 4.563], [4.691, 9.039, 1.83], [2.412, 10.198, 7.669], [6.233, 4.556, 10.461], [8.031, 2.771, 5.962], [9.15, 9.077, 9.302], [4.109, 8.93, 9.95], [9.389, 6.306, 6.88], [9.53, 7.983, 3.313], [8.76, 2.701, 2.936], [1.272, 7.967, 2.017], [7.097, 8.045, 7.36], [8.091, 10.775, 2.888]]}}, "structure_relaxed_by_dft": {"cubic_cell_side_angstrom": 10.887, "positions_angstrom": {"Al": [[1.324, 4.38, 10.098], [6.67, 10.252, 10.754], [9.022, 5.211, 9.821], [3.416, 4.683, 5.451], [7.726, 10.515, 5.628], [0.449, 6.008, 4.64], [10.472, 6.919, 0.295], [1.74, 1.509, 9.604], [6.245, 1.867, 1.313], [4.181, 8.221, 6.651], [4.04, 6.065, 8.433], [5.573, 3.892, 7.578], [10.387, 8.961, 6.46], [3.871, 6.962, 3.729]], "Ca": [[6.97, 5.438, 4.627], [10.409, 10.437, 0.821], [4.904, 0.836, 4.293], [10.578, 0.856, 6.867], [0.306, 3.901, 6.969], [2.321, 9.476, 4.422], [3.567, 5.853, 0.677], [7.09, 7.112, 1.401], [2.806, 0.693, 1.682], [1.394, 7.353, 8.9]], "O": [[0.424, 5.215, 3.11], [2.701, 9.377, 9.052], [2.671, 5.291, 9.46], [3.433, 1.545, 10.117], [5.604, 5.037, 8.986], [7.752, 4.08, 10.14], [4.849, 1.604, 2.259], [4.209, 4.821, 7.012], [5.84, 5.543, 0.685], [5.333, 3.206, 10.849], [1.736, 0.669, 8.04], [7.877, 6.883, 6.383], [10.825, 5.497, 10.069], [9.437, 10.124, 5.532], [6.988, 10.371, 4.013], [4.132, 7.303, 9.866], [9.055, 9.438, 2.675], [9.032, 1.105, 3.22], [5.478, 9.602, 9.523], [9.159, 5.229, 8.084], [5.542, 7.385, 7.458], [9.94, 5.411, 5.609], [1.469, 7.219, 0.58], [1.197, 9.506, 6.616], [6.038, 1.008, 10.538], [4.493, 5.436, 4.245], [7.427, 2.968, 2.007], [10.587, 7.816, 4.562], [5.28, 2.346, 8.288], [1.522, 4.141, 0.939], [4.623, 7.411, 2.202], [7.405, 0.347, 1.465], [7.227, 1.309, 5.813], [9.8, 9.814, 8.022], [2.564, 0.707, 4.192], [8.342, 3.356, 4.387], [6.854, 3.875, 6.371], [7.973, 7.951, 8.705], [8.784, 6.433, 0.186], [6.162, 9.123, 1.175], [0.855, 2.268, 5.601], [10.411, 7.376, 7.243], [2.155, 7.273, 3.224], [3.401, 2.969, 5.076], [0.994, 3.025, 9.077], [1.016, 0.83, 0.117], [3.724, 9.966, 6.746], [3.661, 9.355, 0.553], [8.207, 7.016, 3.409], [3.022, 7.202, 7.457], [8.362, 9.982, 10.295], [6.945, 9.397, 6.673], [4.11, 8.089, 4.963], [9.271, 2.63, 6.844], [10.364, 8.375, 10.117], [1.252, 9.544, 2.207], [10.505, 7.532, 2.048], [1.776, 5.328, 5.543], [10.054, 3.232, 2.134], [4.15, 9.927, 2.99], [1.611, 2.763, 3.074]], "Si": [[4.936, 1.958, 9.793], [0.68, 3.854, 2.314], [2.064, 2.186, 4.561], [4.675, 9.017, 1.817], [2.375, 10.147, 7.611], [6.241, 4.525, 10.429], [7.98, 2.74, 5.929], [9.116, 9.019, 9.24], [4.081, 8.917, 9.901], [9.322, 6.229, 6.859], [9.488, 7.966, 3.322], [8.725, 2.7, 2.905], [1.29, 7.961, 2.02], [7.036, 7.969, 7.362], [8.035, 10.734, 2.86]]}}, "run_times": ["melt and quench on the learned potential PET-MAD-S 1.6, 6 runs (97 to 105 atoms): 4,331 to 4,930 s each on 4 vCPUs (AMD EPYC).", "r²SCAN+rVV10 relaxation in VASP, 6 runs (97 to 105 atoms): 235 to 1,511 s each on 16 vCPUs (AMD EPYC, Intel Xeon).", "r²SCAN response to a field in VASP, 4 runs (100 to 105 atoms): 984 to 1,825 s each on 16 vCPUs (AMD EPYC, Intel Xeon).", "r²SCAN+rVV10 force constants in VASP, 4 runs (100 to 105 atoms): 489 to 940 s each on 16 vCPUs (AMD EPYC, Intel Xeon).", "r²SCAN+rVV10 elastic constants in VASP, 6 runs (97 to 105 atoms): 611 to 1,204 s each on 16 vCPUs (AMD EPYC, Intel Xeon).", "HSE06 levels in VASP, 4 runs (100 to 105 atoms): 128 to 273 s each on 16 vCPUs (AMD EPYC, Intel Xeon).", "r²SCAN optical spectrum in VASP, 4 runs (100 to 105 atoms): 610 to 697 s each on 16 vCPUs (AMD EPYC, Intel Xeon).", "r²SCAN response to a field in VASP (again, by damped steps, as the Born charges had missed their sum rule) (105 atoms): 2,657 s on 16 vCPUs (AMD EPYC)."]}